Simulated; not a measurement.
{"formula": "Sc3Pt12Al", "space_group": "P4/mmm", "property": "Bader charges", "method": {"name": "r²SCAN, with Bader's analysis of the density", "program": "our DFT code", "known_error": "In our tests on over 100 crystals, our DFT code's and VASP's mean charges of an element differed by 0.01 e in the median, and by about 0.3 e at most, in perchlorates, where our DFT code's match a calculation with all the electrons."}, "notes": ["Sites are numbered by element in the order of the structure's list, and are given only where an element's atoms differ by 0.05 e or more.", "A Bader charge is not an oxidation state: in a salt it's usually smaller, and in an alloy it also counts how the atoms share the space.", "Our own script averages the atoms' charges, and gives any maximum of the density on a bond between two like atoms of a non-metal or metalloid to those atoms.", "Electrons between the atoms, as in an electride, count as an atom's unless the density has a maximum there.", "The values leave out spin–orbit coupling."], "values": {"mean_charges_e": {"Sc": 1.72, "Pt": -0.61, "Al": 2.13}, "charges_of_unlike_sites_e": {"Pt1": -0.58, "Pt2": -0.63, "Pt3": -0.57, "Pt4": -0.57, "Pt5": -0.66}, "mean_basin_volumes_Å3": {"Sc": 9.1, "Pt": 17.9, "Al": 5.3}}, "structure": {"cell": {"a": 3.962, "c": 15.78}, "sites": [["Sc", "1a", 0, 0, 0], ["Sc", "2g", 0, 0, 0.2529], ["Pt", "1c", 0.5, 0.5, 0], ["Pt", "1d", 0.5, 0.5, 0.5], ["Pt", "2h", 0.5, 0.5, 0.2535], ["Pt", "4i", 0, 0.5, 0.1265], ["Pt", "4i", 0, 0.5, 0.3801], ["Al", "1b", 0, 0, 0.5]], "relaxed_in": "r²SCAN", "starting_structure": "a calculated one from the Alexandria database"}, "ground_state": {"method": "r²SCAN", "program": "our DFT code", "energy_above_hull_meV_per_atom": 3, "magnetic_order": "none"}, "run_times": {"this_property": ["Our DFT code, r²SCAN single point with Bader charges (16 atoms, 864 k-points): 40 s on 16 vCPUs (Intel Xeon)."]}}